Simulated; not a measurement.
{"formula": "La2Pd6Sn", "space_group": "P-3m1", "property": "orbital make-up of the electronic states", "method": {"name": "r²SCAN, with Löwdin's projections of the states", "program": "our DFT code", "known_error": "In our tests on 61 crystals, our DFT code and VASP agreed within 0.05 eV on a centre and 1 point on a share nine times in ten, but another choice of orbitals often changes a share by 10 to 60% of itself, and typically moves a centre by 0.1 eV, or by 0.3 for an early metal's d and 0.7 for a metal's p."}, "notes": ["Our DFT code projects the states on free atoms' orbitals, made orthogonal by Löwdin's method, and our own script averages over energy, so counts and shares are approximate.", "A shell's centre is the mean energy of the middle 80% of its filled states, over all its element's atoms, and its marks are the means around their 10% and 90% points. Its count includes its share of the bonds, so a formally empty shell has one too.", "Energies are from the Fermi level, and states are counted down to −12 eV, or −17 for La 5d, Sn 5s and Sn 5p. A shell may have gaps between its marks, so its centre is a mean and needn't be a level. Weight in a distant band can pull a mark far out, and the centre too.", "Densities of states are of both spins, and are converged to about 5%, except beside narrow peaks and in dips. Those at the Fermi level are averaged over about 0.1 eV, so beside a steep edge they take in its tail.", "The rest of the states lies in shells that aren't named, such as most elements' outer s, or in no orbital, as between the atoms. Most metals' empty p shells aren't projected on, so their neighbours' counts and shares take in part of that weight.", "The d shell of La is wide enough to take in part of the neighbours' states, so its weight in the filled states and at the Fermi level can be too high.", "The f shell of La is empty in the free atom, so its count is mixed in from other states, and its weight in the filled states and at the Fermi level depends much on the projection.", "These states are calculated without spin–orbit coupling, which would split Sn 5p."], "values": {"filled_shells": {"La 5d": {"electrons_per_atom": 2.0, "centre_eV": -2.83, "lower_mark_eV": -5.0, "upper_mark_eV": -0.6}, "La 4f": {"electrons_per_atom": 0.2, "centre_eV": -2.36, "lower_mark_eV": -4.2, "upper_mark_eV": -0.4}, "Pd 4d": {"electrons_per_atom": 9.3, "centre_eV": -3.03, "lower_mark_eV": -4.4, "upper_mark_eV": -1.6}, "Sn 5s": {"electrons_per_atom": 1.3, "centre_eV": -8.14, "lower_mark_eV": -8.9, "upper_mark_eV": -2.0}, "Sn 5p": {"electrons_per_atom": 2.6, "centre_eV": -3.49, "lower_mark_eV": -5.1, "upper_mark_eV": -0.4}}, "states_at_the_fermi_level_per_eV_per_atom": 0.69, "mean_states_per_eV_per_atom_in_ranges_from_the_fermi_level": {"−1.5 to 0 eV": 0.56, "−0.3 to 0 eV": 0.47, "0 to 0.3 eV": 0.68, "0 to 1.5 eV": 0.48}, "shares_at_the_fermi_level_percent": {"Pd 4d": 36, "Sn 5p": 22, "La 5d": 20, "La 4f": 3, "Sn 5s": 1, "the rest": 18}, "states_at_the_fermi_level_per_eV_per_atom_of_its_element": {"La 5d": 0.64, "La 4f": 0.092, "Pd 4d": 0.37, "Sn 5s": 0.041, "Sn 5p": 1.37}}, "structure": {"cell": {"a": 5.808, "c": 6.166}, "sites": [["La", "2d", "1/3", "2/3", 0.1948], ["Pd", "6i", 0.1742, 0.8258, 0.6784], ["Sn", "1a", 0, 0, 0]], "relaxed_in": "r²SCAN", "starting_structure": "a calculated one from the Alexandria database"}, "ground_state": {"method": "r²SCAN", "program": "our DFT code", "energy_above_hull_meV_per_atom": 53, "magnetic_order": "none"}, "notes_on_the_results": {"notes": ["Within 1.5 eV of the Fermi level the density of states, per eV and atom and averaged over about 0.1 eV, is highest (1.25) at the lower end of that range. Within 1.5 eV of the Fermi level it is lowest (0.25) at −0.40 eV."]}, "run_times": {"this_property": ["Our DFT code, r²SCAN single point with density of states (9 atoms, 294 k-points, 1,859-point k-mesh for the density of states): 19 s on 16 vCPUs (AMD EPYC)."]}}